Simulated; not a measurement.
{"formula": "GaSnF4", "space_group": "C2/m", "property": "Bader charges", "method": {"name": "r²SCAN, with Bader's analysis of the density", "program": "our DFT code", "known_error": "In our tests on over 100 crystals, our DFT code's and VASP's mean charges of an element differed by 0.01 e in the median, and by about 0.3 e at most, in perchlorates, where our DFT code's match a calculation with all the electrons."}, "notes": ["A Bader charge is not an oxidation state: in a salt it's usually smaller, and in an alloy it also counts how the atoms share the space.", "Our own script averages the atoms' charges, and gives any maximum of the density on a bond between two like atoms of a non-metal or metalloid to those atoms.", "The values leave out spin–orbit coupling.", "The remaining notes are on the crystal's structure and ground state.", "The gap of a halide in r²SCAN is typically 25 to 35% too narrow, by our tests."], "values": {"mean_charges_e": {"Ga": 1.51, "Sn": 1.65, "F": -0.79}, "mean_basin_volumes_Å3": {"Ga": 12.5, "Sn": 21.9, "F": 14.8}}, "structure": {"cell": {"a": 14.558, "b": 4.039, "c": 7.294, "beta": 116.92}, "sites": [["Ga", "4i", 0.0115, 0, 0.1753], ["Sn", "4i", 0.2409, 0, 0.764], ["F", "4i", 0.0876, 0, 0.7271], ["F", "4i", 0.1388, 0, 0.4056], ["F", "4i", 0.2751, 0, 0.1202], ["F", "4i", 0.4887, 0, 0.7911]], "relaxed_in": "r²SCAN", "starting_structure": "a calculated one from the Alexandria database"}, "ground_state": {"method": "r²SCAN", "program": "our DFT code", "energy_above_hull_meV_per_atom": 126, "magnetic_order": "none"}, "notes_on_the_results": {"notes": ["The basins leave out 2% of the cell, where the density is under 0.001 electrons per bohr³."]}, "run_times": {"this_property": ["Our DFT code, r²SCAN single point with Bader charges (12 atoms, 200 k-points): 19 s on 4 vCPUs (AMD EPYC)."]}}